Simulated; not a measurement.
{"formula": "CsLaP4O12", "space_group": "P2_1", "property": "relaxed structure and ground state", "method": {"name": "r²SCAN0", "program": "dft", "in_general": "The crystal is relaxed with density functional theory in a plane-wave PAW code, using r²SCAN0, a hybrid of r²SCAN with a quarter of exact exchange, with spin. DFT starts from a learned potential's guess (PET-MAD or PET-OMat) where that lies near the starting structure, and from the starting structure too where the guess goes far. A few collinear magnetic orders are tried wherever a moment survives, and the relaxation keeps the starting symmetry unless such an order lowers it. All this is at 0 K, for perfectly ordered crystals, without zero-point energy, spin–orbit coupling, a Hubbard U or long-range dispersion forces. Here r²SCAN relaxes each crystal first and searches its magnetic orders. r²SCAN0 then relaxes it again on a coarser k-mesh, and its energy is corrected to the usual mesh by the change that r²SCAN shows between the two. In HSE06, where we tested it, that leaves an error of about 2 meV per atom in an insulator, and up to 20 in a metal. Where both functionals give a crystal no moments and a gap of over 0.15 eV, and r²SCAN shows that the coarser mesh displaces its structure, that is corrected in the same way."}, "values": {"volume_Å3_per_atom": 16.34, "density_g_per_cm3": 3.32, "formation_energy_eV_per_atom": -2.744, "band_gap_eV": 8.32, "least_direct_gap_eV": 8.34, "magnetic_order": "none"}, "structure": {"cell": {"a": 7.24, "b": 9.299, "c": 8.856, "beta": 99.34}, "sites": [["Cs", "2a", 0.1727, 0.0024, 0.1767], ["La", "2a", 0.2971, 0.8362, 0.698], ["P", "2a", 0.1483, 0.4603, 0.544], ["P", "2a", 0.1962, 0.4101, 0.2283], ["P", "2a", 0.4155, 0.6119, 0.0734], ["P", "2a", 0.4396, 0.2283, 0.6261], ["O", "2a", 0.0023, 0.8677, 0.8157], ["O", "2a", 0.0366, 0.8899, 0.4902], ["O", "2a", 0.1633, 0.5949, 0.6328], ["O", "2a", 0.2276, 0.4892, 0.3899], ["O", "2a", 0.2313, 0.5386, 0.1186], ["O", "2a", 0.2889, 0.3494, 0.637], ["O", "2a", 0.3442, 0.3002, 0.2306], ["O", "2a", 0.3506, 0.0865, 0.5936], ["O", "2a", 0.3543, 0.6839, 0.9266], ["O", "2a", 0.4251, 0.7825, 0.4681], ["O", "2a", 0.428, 0.0078, 0.9103], ["O", "2a", 0.4573, 0.7341, 0.2]], "relaxed_in": "r²SCAN0", "starting_structure": "a measured one from the Crystallography Open Database", "before_relaxation": {"space_group": "P2_1", "cell": {"a": 7.218, "b": 9.254, "c": 8.864, "beta": 99.38}, "sites": [["Cs", "2a", 0.174, 0, 0.1749], ["La", "2a", 0.2978, 0.8346, 0.6973], ["P", "2a", 0.1474, 0.459, 0.544], ["P", "2a", 0.1946, 0.411, 0.2282], ["P", "2a", 0.4168, 0.6121, 0.0731], ["P", "2a", 0.4393, 0.2267, 0.6251], ["O", "2a", 0.005, 0.8675, 0.8175], ["O", "2a", 0.0374, 0.8892, 0.489], ["O", "2a", 0.1624, 0.5924, 0.6349], ["O", "2a", 0.2231, 0.4913, 0.3886], ["O", "2a", 0.2305, 0.54, 0.117], ["O", "2a", 0.2875, 0.3465, 0.6333], ["O", "2a", 0.3433, 0.3007, 0.2329], ["O", "2a", 0.3521, 0.0841, 0.5941], ["O", "2a", 0.3567, 0.6851, 0.9257], ["O", "2a", 0.423, 0.7828, 0.4651], ["O", "2a", 0.4263, 0.0062, 0.9106], ["O", "2a", 0.4607, 0.7361, 0.1993]]}}, "measured": ["Measured at an unlisted temperature: a = 7.218 Å, b = 9.254 Å, c = 8.864 Å and β = 99.38° (Sun et al., Acta Crystallographica E, 2004; COD 2203259). The relaxed volume is 0.7% larger. In the measured cell, the relaxed fractional coordinates put every atom within 0.04 Å of its measured place."], "notes_on_the_results": {"notes": ["Relaxed CsLaP₄O₁₂: space group P2_1, 36 atoms in the primitive cell, 16.34 Å³ per atom, 3.32 g/cm³", "Neighbours: Cs has 10 O at 3.04 to 3.79 Å [3 more O at 4.04 to 4.14 Å]. La has 8 O at 2.42 to 2.59 Å. P1, P2, P3 and P4 have 4 O at 1.47 to 1.60 Å. O1 has 1 P at 1.48 Å, 1 La at 2.54 Å and 2 Cs at 3.47 and 3.63 Å. O2, O3, O7 and O11 have 1 P at 1.47 to 1.48 Å, 1 La at 2.46 to 2.59 Å and 1 Cs at 3.04 to 3.29 Å. O4 and O6 have 2 P at 1.58 to 1.59 Å (133 to 145° apart). O5 has 2 P at 1.59 and 1.60 Å (134° apart) and 1 Cs at 3.61 Å. O8 and O10 have 1 P at 1.47 to 1.48 Å, 1 La at 2.42 to 2.56 Å and 1 Cs at 3.56 to 3.79 Å. O9 has 1 P at 1.47 Å and 1 La at 2.45 Å. O12 has 2 P at 1.59 and 1.60 Å (131° apart) and 1 Cs at 3.22 Å. The shortest Cs–P distance is 3.68 Å.", "Formation energy: −2.744 eV per atom, from bcc Cs (space group Im-3m), double hcp La (space group P6_3/mmc), black P (space group Cmce; measured enthalpies usually start from red P or else from white P, which lies higher) and O₂ molecules.", "Magnetism: no moments.", "r²SCAN had relaxed the crystal to 16.51 Å³ per atom.", "Band gap (r²SCAN0): 8.32 eV, indirect, from the zone-boundary point k = (0.5, 0, 0) to Γ. The least direct gap is 8.34 eV, at Γ. On this structure r²SCAN's gap is 6.12 eV, and direct, at the zone-boundary point k = (0.5, 0, 0). Here k is in the reciprocal axes of the conventional cell."]}, "run_times": {"this_calculation": ["The learned potential PET-MAD, first guess at the structure, which DFT may not use (36 atoms): 20 s on 4 vCPUs (AMD EPYC).", "r²SCAN single point, 3 runs (36 atoms): from 18 s (16 k-points, spin-polarised) to 31 s (60 k-points) on 16 vCPUs, summing to 71 s.", "r²SCAN single point (36 atoms, 6 k-points): 19 s on 4 vCPUs (AMD EPYC).", "r²SCAN relaxation (36 atoms, 16 k-points, 9 steps): 30 s on 16 vCPUs (AMD EPYC).", "r²SCAN0 relaxation (36 atoms, 6 k-points, 10 steps): 70 s on 16 vCPUs (AMD EPYC).", "r²SCAN single point with band energies, 2 runs (36 atoms, 16 k-points): 22 s (bands at 40 k-points) and 38 s (bands at 70 k-points) on 16 vCPUs (AMD EPYC).", "r²SCAN0 single point with band energies (36 atoms, 12 k-points, bands at 3 k-points): 33 s on 16 vCPUs (AMD EPYC).", "Together these used 73 vCPU-minutes."]}}